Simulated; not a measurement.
{"formula": "Cr8N", "space_group": "P4_2/mnm", "property": "band gap", "method": {"name": "HSE06, without phonons or spin–orbit coupling", "program": "dft", "known_error": "In our tests HSE06 left no gap in two magnets that are measured to have one of about 1 eV or more."}, "notes": ["The calculation keeps the crystal's symmetry, so it could miss a gap that needs orbitals or charges to order, or atoms to pair.", "The remaining notes are on the crystal's structure and ground state.", "r²SCAN can give a metal moments that are too large, or that the real one lacks, and can choose the wrong order.", "r²SCAN puts the magnetic metals Cr, Fe and Co too low in energy beside many of their compounds, so this crystal's energy above the hull may be too high."], "structure": {"cell": {"a": 8.621, "c": 2.947}, "sites": [["Cr", "4f", 0.1583, 0.1583, 0], ["Cr", "4f", 0.3903, 0.3903, 0], ["Cr", "8i", 0.1143, 0.6303, 0], ["N", "2a", 0, 0, 0]], "relaxed_in": "r²SCAN", "starting_structure": "a guess, made by putting other elements into another crystal's structure, and relaxing or resizing it with learned potentials"}, "values": {"band_gap_eV": 0.0}, "ground_state": {"method": "r²SCAN", "program": "dft", "energy_above_hull_meV_per_atom": 104, "band_gap_eV": 0.0, "magnetic_order": "antiferromagnetic"}, "run_times": {"this_property": ["HSE06 single point with band energies (18 atoms, 108 k-points, bands at 12 k-points, spin-polarised): 40 min on 16 vCPUs (AMD EPYC).", "PBEsol+U single point, 2 runs (18 atoms, 12 k-points, spin-polarised): 10 to 11 s each on 4 vCPUs (AMD EPYC).", "PBEsol+U search for the lowest filling of the orbitals (18 atoms, 12 k-points, spin-polarised, light settings): 11 s on 4 vCPUs (AMD EPYC).", "HSE06 single point (18 atoms, 108 k-points, spin-polarised): 2.3 min on 16 vCPUs (AMD EPYC).", "Together these used 11 vCPU-hours."]}}